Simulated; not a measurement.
{"formula": "C16H10N4", "space_group": "C2", "property": "band gap", "method": {"name": "HSE06, without phonons or spin–orbit coupling, but for the values that name the coupling", "program": "dft", "known_error": ""}, "notes": ["Coordinates of k are in the reciprocal axes of the conventional cell."], "structure": {"cell": {"a": 22.183, "b": 3.778, "c": 6.871, "beta": 105.51}, "sites": [["C", "4c", 0.0287, 0, 0.4635], ["C", "4c", 0.0746, 0.149, 0.214], ["C", "4c", 0.0874, 0.8805, 0.5857], ["C", "4c", 0.0974, 0.7232, 0.7783], ["C", "4c", 0.139, 0.9217, 0.5005], ["C", "4c", 0.1562, 0.6141, 0.8824], ["C", "4c", 0.1989, 0.8107, 0.6119], ["C", "4c", 0.2071, 0.6577, 0.798], ["H", "4c", 0.058, 0.6867, 0.8407], ["H", "4c", 0.0673, 0.2493, 0.0613], ["H", "4c", 0.1636, 0.4931, 0.0301], ["H", "4c", 0.2378, 0.8444, 0.5464], ["H", "4c", 0.2533, 0.5672, 0.8798], ["N", "4c", 0.0224, 0.1273, 0.2797], ["N", "4c", 0.1318, 0.0614, 0.3132]], "relaxed_in": "r²SCAN+rVV10", "starting_structure": "a measured one from the Crystallography Open Database"}, "values": {"band_gap_eV": 3.13, "gap_type": "direct", "valence_top_at": "zone-boundary point k = (1, 0, 0)", "conduction_bottom_at": "zone-boundary point k = (1, 0, 0)", "least_direct_gap_eV": 3.13, "band_gap_with_spin_orbit_eV": 3.13}, "ground_state": {"method": "r²SCAN+rVV10", "program": "dft", "energy_above_hull_meV_per_atom": 223, "band_gap_eV": 2.46, "magnetic_order": "none"}, "notes_on_the_results": {"notes": ["Spin–orbit coupling doesn't change the gap in r²SCAN on this structure, and so is taken not to change HSE06's.", "The remaining notes are on the crystal's structure and ground state.", "Its volume ends 6% smaller than in the measured structure from which it began. The calculation leaves out thermal and zero-point expansion."]}, "run_times": {"this_property": ["HSE06 single point with band energies (30 atoms, 36 k-points, bands at 3 k-points): 16 s on 16 vCPUs (AMD EPYC).", "r²SCAN single point (30 atoms, 36 k-points): 10 s on 4 vCPUs (Intel Xeon).", "r²SCAN single point (30 atoms, 160 k-points): 9 s on 16 vCPUs (AMD EPYC).", "r²SCAN single point with band energies (30 atoms, 36 k-points, bands at 75 k-points): 10 s on 16 vCPUs (AMD EPYC).", "r²SCAN single point with band energies (30 atoms, 36 k-points, bands at 5 k-points): 12 s on 4 vCPUs (Intel Xeon).", "r²SCAN+SOC single point with band energies (30 atoms, 36 k-points, with a search for the band edges over many further k-points): 38 s on 16 vCPUs (AMD EPYC).", "Together these used 21 vCPU-minutes.", "Of these, the runs added for a study of the band edges with spin–orbit coupling (methods run: r²SCAN, r²SCAN+SOC) used 17 vCPU-minutes.", "A calculation may also rest on runs that weren't added for it."]}}